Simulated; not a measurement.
{"formula": "LuH2", "space_group": "Fm-3m", "property": "the elastic constants, and the bulk, shear and Young's moduli, in HSE06+D3", "method": {"name": "small strains in HSE06, starting from the crystal as relaxed in HSE06+D3", "program": "dft", "run_in": "HSE06+D3", "as_run": ["The DFT code strained the relaxed crystal in HSE06+D3. Its stresses are corrected for a coarse k-mesh by runs of r²SCAN+rVV10. r²SCAN has next to no gap there, so that correction is rough."], "in_general": "The crystal is relaxed in HSE06, with D3 dispersion if its ground state is in HSE06+D3 or has layers, chains or molecules, and strained slightly along each independent direction, in its magnetic order. Each cell's atoms are relaxed on a coarse k-mesh, and r²SCAN's change of stress on a fine one corrects for that, except in magnetic, correlated or nearly gapless insulators. The moduli are Hill's means at 0 K. The DFT code relaxes the crystal and each strained cell's atoms, and gives the stresses. Our own scripts combine them and fit the constants.", "caveats": ["Those differ slightly, which adds to the error of any difference between the runs, and can by itself fail a check."]}, "caution": "Some of these results are doubtful; see the notes after them.", "structure": {"cell": {"a": 4.954}, "sites": [["Lu", "4a", 0, 0, 0], ["H", "8c", 0.25, 0.25, 0.25]], "relaxed_in": "HSE06+D3", "starting_structure": "a measured one from the Crystallography Open Database"}, "values": {"bulk_modulus_in_HSE06+D3_in_GPa": 101, "shear_modulus_in_HSE06+D3_in_GPa": 69, "Young's_modulus_in_HSE06+D3_in_GPa": 169}, "notes_on_the_results": {"notes": ["The DFT code strained the relaxed crystal in HSE06+D3. Its stresses are corrected for a coarse k-mesh by runs of r²SCAN+rVV10. r²SCAN has next to no gap there, so that correction is rough.", "Elastic constants in GPa (atoms relaxed under strains of about 2%): C₁₁ = 163, C₁₂ = 70.0, C₄₄ = 90.0.", "A polycrystal, by Hill's mean: bulk modulus 101 GPa, shear modulus 69.0 GPa, Young's modulus 169 GPa, Poisson's ratio 0.22.", "With 1,000 k-points on the coarse mesh in place of 729, the bulk and shear moduli are 101 and 68.6 GPa, and single strains' stiffnesses move by up to 3%.", "Held at the hybrid's lattice and not its own, and with its atoms relaxed, r²SCAN+rVV10 gives a bulk modulus of 105 GPa and a shear modulus of 69.5 GPa."], "on_the_method": {"caveats": ["With 1,000 k-points on the coarse mesh in place of 729, the bulk and shear moduli are 101 and 68.6 GPa, and single strains' stiffnesses move by up to 3%."]}}, "run_times": {"this_calculation": ["r²SCAN+rVV10 relaxation in a fixed cell for the elastic constants, 3 runs (3 atoms, 21×21×21 k-mesh): from 5 s (1 step) to 30 s (3 steps) on 16 vCPUs (AMD EPYC), summing to 52 s.", "HSE06+D3 relaxation in a fixed cell for the elastic constants, 2 runs (3 atoms, 9×9×9 k-mesh, 3 steps): 57 s to 2.1 min each on 16 vCPUs.", "r²SCAN+rVV10 single point for the elastic constants, 4 runs (3 atoms): from 6 s to 9 s (both of those: 9×9×9 k-mesh) on 4 vCPUs (AMD EPYC), summing to 31 s.", "r²SCAN+rVV10 single point for the elastic constants (3 atoms, 21×21×21 k-mesh): 3 s on 16 vCPUs (AMD EPYC).", "r²SCAN+rVV10 single point for the elastic constants (3 atoms, 21×21×21 k-mesh): 19 s on 4 vCPUs (AMD EPYC).", "HSE06+D3 single point for the elastic constants, 2 runs (3 atoms, 10×10×10 k-mesh): 28 to 40 s each on 16 vCPUs.", "Together these used 85 vCPU-minutes."]}}